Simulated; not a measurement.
{"formula": "MnTi3S6", "space_group": "R-3", "property": "magnetocrystalline anisotropy and orbital moments", "method": {"name": "r²SCAN with spin–orbit coupling, in the projected form, by second variation, summed by tetrahedra", "program": "dft", "known_error": "On 20 ferromagnetic metals in our tests, given their measured structures and orders, it had the measured easy direction for 16 and the anisotropy constant within a factor of two for 10, but another order can reverse its sign. r²SCAN has no unique form for spins that can tilt. On 60 random magnets with small cells, in the DFT code but with smearing, older PAW data and coarser k-meshes, the spin–orbit part in its multicollinear form, which we trust less, differed from the projected form's by a median of 21%, and had the other sign for 6. In the projected form, second variation came within 10% of self-consistent runs for 56 of the 58 of those that had both."}, "notes": ["The anisotropy is for 0 K, and includes the dipolar energy. We haven't tested the orbital moments against measurements.", "An element's sites are numbered as they come in the structure.", "The remaining notes are on the crystal's structure and ground state.", "Without a U, r²SCAN can turn an insulating sulfide or selenide with moments into a metal, as r²SCAN did GaV₄S₈ in our tests, though most such metals had no gap in HSE06 either.", "r²SCAN can give a metal moments that are too large, or that the real one lacks, and can choose the wrong order."], "values": {"anisotropy_constant_MJ_per_m3": -0.18, "anisotropy_energy_meV_per_magnetic_atom": -0.21, "easy_plane_at_right_angles_to": "c", "direction_is_clear_of_the_k_point_error": true, "spin_magnetisation_T": 0.2, "orbital_moments_μB": {"spins along c": {"Mn": 0.005, "Ti1": -0.006, "Ti2": -0.004}, "spins along a": {"Mn": 0.009, "Ti1": -0.006, "Ti2": -0.01}}}, "structure": {"cell": {"a": 5.954, "c": 17.903}, "sites": [["Mn", "3a", 0, 0, 0], ["Ti", "3b", 0, 0, 0.5], ["Ti", "6c", 0, 0, 0.1698], ["S", "18f", 0.0026, 0.3331, 0.0865]], "relaxed_in": "r²SCAN", "starting_structure": "a calculated one from the Alexandria database"}, "ground_state": {"method": "r²SCAN", "program": "dft", "energy_above_hull_meV_per_atom": 0, "magnetic_order": "ferrimagnetic"}, "notes_on_the_results": {"notes": ["Spin–orbit coupling is added to the collinear state by second variation. In r²SCAN the spin moments within atomic spheres are Mn 4.07, Ti1 −0.32, Ti2 −0.36, S 0.03 μB. The magnetic atoms are taken to be those of Mn.", "The spins lie in the plane at right angles to c. Along c they cost 0.209 meV per magnetic atom more, so K = −0.183 MJ/m³, to within about 0.001 from the k-points and how they are summed.", "In meV per magnetic atom, the energy along a less that along c is made of −0.173 from spin–orbit coupling in second variation with smearing, −0.003 from removing the smearing and −0.034 from the dipolar fields between the atoms (without a sample's shape). Half the change in each element's spin–orbit energy is Mn −0.111, Ti −0.033, S −0.028. That splits what two elements cause together equally between them, and would add up to the first part if second order were exact.", "Orbital moments are means over a site's atoms, projected on orthogonalised (Löwdin) atomic orbitals, in second variation, and positive where parallel to the atom's spin.", "The anisotropy field 2|K|/M would be 2.30 T, but no field, magnetic hardness or energy product is given as a value where μ₀M is under 0.2 T.", "The dipolar part is summed over the spin density of the run without spin–orbit coupling. It leaves out each atom's field on itself, taking an atom to be all the points that lie nearest to it. With touching spheres as the atoms, it would be −0.037 meV per magnetic atom, in place of −0.034.", "In its projected form, r²SCAN sees the spin density only along the direction that is being tested, so a tilt of the spins away from that direction has no exchange field.", "The finest k-mesh has 1,960 points. The directions' energies are summed on it by tetrahedra, which have no smearing but converge more slowly with the k-mesh. The density, the spin and orbital moments and the elements' shares have a Gaussian smearing of 0.1 eV. The PAW data and the cutoff, of 528 eV, are the defaults of the DFT code."]}, "run_times": {"this_property": ["r²SCAN single point (10 atoms, 245 k-points, spin-polarised): 22 s on 4 vCPUs (Intel Xeon).", "NumPy and SciPy, dipolar sum over the spin density: 7 s on 4 vCPUs (Intel Xeon).", "r²SCAN single point with force-theorem magnetic anisotropy, continued from the converged state (10 atoms, 245 k-points, 1,960-point k-mesh for the non-self-consistent bands, spin-polarised): 4.2 min on 4 vCPUs (Intel Xeon).", "Together these used 19 vCPU-minutes."]}}